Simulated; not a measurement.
{"formula": "MgTiIrAl", "space_group": "F-43m", "property": "point defect", "of": {"defect": "Al vacancy"}, "method": {"name": "r²SCAN supercell at one k-point, searched from several starting structures in PBEsol, corrected for its size, and set against HSE06's band edges", "program": "VASP 6.6.1, with our DFT code for the band edges and the permittivity, and pydefect 0.10.1 for the correction"}, "notes": ["Charges from +3 to −3 were calculated, in a supercell of 52 atoms whose images lie 9.8 Å apart. There, at one mean-value k-point, away from Γ, VASP relaxed ten defect structures with PBEsol, and then, with r²SCAN, the best at each charge that the defect held. A relaxation stops, often at its first step in the second functional, once it is predicted to gain under 4 meV more in the first or 8 meV in the second, and that gain is counted. One that runs out of steps may have up to 50 meV left. The size correction (after Kumagai and Oba) uses a static permittivity of 36.", "This method can miss carriers that trap themselves on low-spin Co in its oxides, so it may miss one on Ir here, and a shallow level may in truth be deep.", "The remaining notes are on the crystal's structure and ground state.", "In an intermetallic compound, boride, carbide or silicide of a transition metal, the gap in r²SCAN can be too wide as well as too narrow."], "values": {"host_band_gap_eV": 1.62, "stable_charges": [0, -1, -2, -3], "transition_levels": [{"charges": "0/-1", "above_valence_band_eV": 0.01, "below_conduction_band_eV": 1.61, "kind": "shallow acceptor"}, {"charges": "-1/-2", "above_valence_band_eV": 0.04, "below_conduction_band_eV": 1.58, "kind": "shallow acceptor"}, {"charges": "-2/-3", "above_valence_band_eV": 0.1, "below_conduction_band_eV": 1.53, "kind": "shallow acceptor"}], "formation_energy_with_fermi_level_at_valence_band_top_eV": {"0": 2.71, "-1": 2.72, "-2": 2.76, "-3": 2.86}, "formation_energy_with_fermi_level_in_mid_gap_eV": 0.42, "growth_for_these_energies": {"favours_the_defect": "most", "chemical_potentials_from_elements_at_0_K_eV": {"Al": -0.76}, "in_equilibrium_with": ["the phases into which the crystal would decompose, in its place", "solid Mg₄₄Ir₇ from the Materials Project", "solid Mg₂IrAl from Alexandria", "solid Ti₁₃Ir₈Al₉ (structure by analogy)", "solid Ir₂TiAl from OQMD"]}}, "structure": {"cell": {"a": 6.215}, "sites": [["Mg", "4a", 0, 0, 0], ["Ti", "4c", 0.25, 0.25, 0.25], ["Ir", "4b", 0.5, 0.5, 0.5], ["Al", "4d", 0.75, 0.75, 0.75]], "relaxed_in": "r²SCAN", "starting_structure": "a calculated one from the Open Quantum Materials Database"}, "ground_state": {"method": "r²SCAN", "program": "our DFT code", "energy_above_hull_meV_per_atom": 7, "magnetic_order": "none"}, "notes_on_the_results": {"notes": ["Aligned by the mean electrostatic potential, HSE06's valence-band top lies 0.18 eV below r²SCAN's, and its conduction-band bottom 0.32 eV above r²SCAN's, whose gap is 1.12 eV with the supercell's settings. These values leave out spin–orbit coupling, which narrows the ground state's gap by 0.07 eV. Unless it is said below, a deep level stays put while those edges move, so its depth changes by that edge's shift.", "The level (0/−1) is shallow: no deeper state of its hole was found by a search that began in PBEsol, and a hydrogen-like model with a calculated band mass of 1 free-electron masses binds it by roughly 0.011 eV. The level (−1/−2) is shallow: no deeper state of its hole was found by a search that began in PBEsol, and a hydrogen-like model with a calculated band mass of 1 free-electron masses binds it by roughly 0.042 eV. The level (−2/−3) is shallow: no deeper state of its hole was found by a search that began in PBEsol, and a hydrogen-like model with a calculated band mass of 1 free-electron masses binds it by roughly 0.095 eV.", "At a charge of −3, its 4 nearest Mg (at first 2.69 Å away) move about 0.75 Å inwards, its 4 nearest Ir (at first 2.69 Å away) move about 0.1 Å outwards, and its 6 nearest Ti (at first 3.11 Å away) move about 0.15 Å outwards.", "These energies put the crystal 7 meV per atom above its competing phases of other formulas, which is within the functional's error, so it is taken as level with them, which narrows the chemical potentials' range or fixes them.", "With the Fermi level less than 0.67 eV below the conduction-band bottom its energy is below zero, so it would form until it had pushed the Fermi level back."], "on_the_method": {"known_error": "This sort of defect wasn't checked systematically, but donors' levels deeper than 0.1 eV were 0.4 eV from measured ones on average, and anion vacancies' 0.6 eV; formation energies were 0.5 eV off for Schottky and Frenkel pairs, nearly all in halides, and a like calculation of neutral oxygen vacancies was 0.8 eV off."}}, "run_times": {"this_property": ["Our DFT code, r²SCAN single point (4 atoms, 6×6×6 k-mesh): 4 s on 4 vCPUs (Intel Xeon).", "Our DFT code, HSE06 single point with band energies (4 atoms, 6×6×6 k-mesh, bands at 2 k-points): 13 s on 16 vCPUs (Intel Xeon).", "Our DFT code, r²SCAN single point with band energies (4 atoms, 7×7×7 k-mesh, bands at 4 k-points): 5 s on 4 vCPUs (Intel Xeon).", "Our DFT code, r²SCAN DFPT Γ-point phonons, permittivity and Born charges with their ground state (4 atoms, 7×7×7 k-mesh, further k-points of its own for the field's response): 17 s on 4 vCPUs (Intel Xeon).", "pydefect, finite-size charge corrections, 11 runs: 2 to 3 s each on 4 vCPUs (AMD EPYC), summing to 29 s.", "Its runs, timed or not, include those on the perfect crystal, and any on an element, but not those behind its hull of competing phases."]}}